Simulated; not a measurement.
{"material": "amorphous SiO₂/largely crystalline HfO₂ with an oxide layer of 50% Ca and 50% Sc", "family": "dipole layers between amorphous silica and largely crystalline hafnia", "design": {"dopant": "Sc", "codopant": "Ca", "share": 50}, "added_cations_1e14_per_cm2": {"Ca": 3.63, "Sc": 3.63}, "method": "Learned potentials made this structure. NEP89 quenched the two films, and PET-MAD relaxed them, and then, with every mass set to 25 u, melted the middle of the stack at 5000 K, held it at 3200 K for 4.5 ps, cooled it to 1400 K in 9 ps and then to 100 K, and relaxed it. r²SCAN at 500 eV (PAW, Γ point, dipole correction) then relaxed it for up to 12 steps, towards 0.12 eV/Å. Atoms tagged 0 stayed where the potentials put them, and those tagged 2 moved as one body. The undoped stacks' and crystalline oxides' values were calculated beforehand in the DFT code, with the same PAW files. A threshold shift is the vacuum step of a blank, which is the same stack with a layer of HfO₂, less this stack's.", "check_against_measurements": "This method missed its check: for six elements, differences between mean shifts were 0.32 V off, where 0.25 was allowed and predicting no change gives 0.44. That supports a large change's direction, and not its size. The other quantities are unchecked. No measured shift was compared for Ca. Measured with Sc alone, in other stacks: −0.05 V for a whole film of its oxide, with fixed charge taken out (Adachi et al., ECS Transactions 11(4), 157, 2007).", "limits": "There is no silicon channel, gate metal or fixed charge, and the layer was put at the interface by hand. The potentials have no explicit long-range electrostatics. PET-MAD's energies favour large dipoles more than r²SCAN's do, so it probably exaggerates differences between layers. The slab's free faces can set its gap. The melt's height is fixed by an assumed volume for each oxide, which the added thickness mostly repeats.", "note": "This is one small glass. Its step scatters from glass to glass by 0.6 to 1.2 V, depending on the layer, so only the mean of many is a prediction. A state's shares are as the DFT code divides it among the atoms, and another division would give other shares.", "zero_of_the_shifts": "The blank only adds HfO₂ to HfO₂, which should shift nothing, yet its vacuum step lies 0.26 ± 0.05 V from that of the stack with no layer, for an unknown cause. So the zero of these shifts is unsure by about that much, and those from the blank were mostly more negative than the measured ones.", "threshold_shift_of_all_cells_V": {"mean": -0.496, "standard_error": 0.076, "cells": 128, "mean_from_the_stack_with_no_layer": -0.231}, "r2SCAN": {"vacuum_step_hafnia_less_silica_eV": -0.744, "slab_gap_eV": 4.484, "highest_filled_state_shares": {"O": 0.94, "Si": 0.0, "Hf": 0.02, "Sc": 0.03, "Ca": 0.01}, "lowest_empty_state_shares": {"O": 0.41, "Si": 0.0, "Hf": 0.59, "Sc": 0.0, "Ca": 0.0}, "threshold_shift_V": -0.951, "largest_force_left_eV_per_angstrom": 0.084, "dopants": {"Ca": {"effective_coordination_number": 4.76, "oxygen_bond_angstrom": 2.369, "share_of_its_oxygens_on_Si": 0.44, "share_of_its_oxygens_on_Hf": 0.56}, "Sc": {"effective_coordination_number": 4.87, "oxygen_bond_angstrom": 2.06, "share_of_its_oxygens_on_Si": 0.33, "share_of_its_oxygens_on_Hf": 0.61}}, "Si_O_Si_bridges": 45, "oxygens_on_one_Si": 6, "O_O_bonds": 0}, "structure_from_the_learned_potentials": {"cell_angstrom": [10.5, 10.5, 28.0], "elements": "O O O O O Si Si O O O O O O O Si O O Si O O O Si Si Si Si O O Si O O O Si O Si O O O O O O O Si O O O Si O Si O O Si Si O O Si O Si O O Si Si O O O Si O Si O O Si O Si O O O O Hf Hf O Hf Hf O O O O O O O O Hf O O Hf Hf O Hf O Hf Hf O O O Hf O Hf Hf O Hf O Hf O O O O Hf O Hf Hf O Hf O Hf O Hf O O O O O O O O O O O O O O O Hf Hf Hf O O O Sc Sc O Ca O Ca O O O O O Ca O Sc Sc O Ca", "tags": "000100001100000111100001011101001111100100100110101111101101001110011110211212212211111222212122211111211222112122121222111211122212112221212112111111111111111111", "positions_angstrom": [[8.595, 2.858, 5.327], [7.49, 2.323, 7.637], [4.572, 2.184, 7.921], [6.003, 4.402, 10.439], [8.938, 7.068, 8.578], [7.246, 3.088, 6.228], [4.482, 1.883, 6.332], [7.182, 4.684, 6.51], [7.343, 1.072, 13.953], [4.719, 0.007, 9.598], [0.291, 10.341, 7.991], [3.583, 8.041, 5.875], [9.866, 8.601, 6.285], [5.073, 6.066, 6.439], [10.054, 2.414, 5.929], [7.481, 2.721, 11.956], [1.084, 5.706, 9.854], [4.85, 1.596, 9.398], [3.801, 2.225, 10.472], [5.875, 2.416, 5.648], [7.478, 7.368, 6.477], [3.532, 6.531, 6.479], [8.811, 2.454, 8.559], [4.378, 7.781, 12.034], [6.568, 6.095, 7.013], [8.432, 3.623, 9.618], [2.129, 10.079, 10.322], [3.946, 2.314, 12.082], [2.935, 6.519, 7.999], [3.539, 4.928, 9.925], [10.207, 0.818, 5.591], [3.209, 9.513, 6.462], [4.425, 3.871, 12.362], [8.595, 6.377, 12.348], [0.912, 10.039, 12.671], [2.628, 2.105, 12.919], [9.046, 1.156, 9.474], [2.65, 5.409, 5.665], [6.499, 6.269, 8.634], [6.342, 1.941, 9.883], [4.184, 0.282, 6.087], [2.167, 3.931, 6.206], [7.514, 4.729, 16.635], [8.343, 9.506, 8.104], [10.048, 2.59, 7.539], [7.655, 6.873, 9.598], [5.228, 1.369, 12.572], [9.527, 10.202, 9.001], [8.008, 5.971, 10.883], [0.786, 3.398, 5.503], [4.615, 4.903, 11.088], [0.941, 9.405, 11.214], [10.051, 9.445, 10.333], [1.278, 7.817, 11.447], [1.091, 6.185, 11.432], [2.064, 4.099, 7.841], [3.461, 9.494, 9.627], [3.44, 7.884, 13.321], [1.741, 9.798, 5.867], [7.101, 3.254, 10.471], [8.673, 8.107, 7.309], [3.147, 9.31, 8.065], [2.111, 5.429, 12.366], [3.911, 8.221, 10.536], [7.151, 8.863, 11.736], [3.262, 2.797, 5.801], [2.335, 5.307, 8.911], [7.091, 8.262, 10.23], [7.389, 10.454, 11.621], [6.914, 1.267, 12.456], [8.284, 7.99, 12.538], [0.245, 10.005, 6.401], [3.863, 2.874, 22.607], [7.749, 9.917, 18.832], [4.957, 2.863, 18.977], [1.422, 2.874, 22.667], [8.865, 1.168, 18.56], [2.571, 4.623, 22.241], [9.071, 8.123, 20.653], [0.799, 9.656, 17.177], [10.483, 6.372, 21.143], [9.112, 9.878, 22.603], [4.951, 4.637, 17.134], [10.098, 4.644, 17.12], [2.116, 8.019, 16.799], [4.965, 9.888, 19.021], [10.321, 1.107, 17.122], [9.111, 2.877, 22.605], [6.67, 2.875, 22.66], [2.57, 1.123, 22.24], [6.351, 1.126, 20.842], [7.558, 1.116, 16.894], [7.817, 4.625, 22.234], [3.497, 4.609, 18.479], [1.422, 9.871, 22.666], [10.484, 2.875, 21.137], [9.074, 1.131, 20.649], [0.897, 2.94, 17.069], [3.716, 1.141, 18.582], [5.62, 6.627, 15.222], [3.692, 10.291, 14.652], [10.234, 9.819, 18.991], [2.57, 8.122, 22.243], [4.798, 8.26, 17.029], [0.917, 6.354, 17.22], [5.233, 6.375, 21.133], [6.347, 4.626, 20.843], [7.818, 8.124, 22.235], [2.135, 4.67, 16.842], [6.196, 2.962, 17.16], [3.823, 1.126, 20.655], [7.354, 8.109, 17.103], [6.671, 6.376, 22.658], [3.864, 9.878, 22.612], [8.761, 8.068, 18.59], [3.822, 8.129, 20.656], [3.486, 8.119, 18.506], [7.82, 1.126, 22.232], [1.099, 1.124, 20.851], [10.486, 9.873, 21.136], [10.203, 6.374, 19.001], [8.754, 4.634, 18.599], [2.433, 2.713, 18.445], [5.233, 2.875, 21.134], [2.404, 6.367, 18.719], [0.416, 6.101, 15.144], [4.972, 1.123, 17.0], [1.097, 4.626, 20.855], [1.424, 6.372, 22.673], [3.866, 6.375, 22.609], [10.071, 8.041, 17.056], [6.672, 9.876, 22.661], [4.909, 6.468, 18.931], [2.471, 10.049, 18.318], [9.068, 4.631, 20.65], [3.82, 4.629, 20.653], [9.112, 6.374, 22.614], [10.215, 2.884, 18.998], [1.099, 8.119, 20.854], [6.327, 9.869, 17.369], [5.232, 9.876, 21.137], [6.142, 6.422, 17.191], [6.167, 9.724, 15.342], [6.349, 8.126, 20.844], [7.67, 2.926, 18.654], [9.257, 4.909, 15.229], [4.735, 8.428, 14.937], [7.628, 6.292, 18.76], [1.737, 4.06, 14.148], [8.058, 5.506, 13.58], [5.948, 4.811, 14.067], [10.164, 6.072, 12.215], [5.71, 8.646, 12.49], [10.133, 3.208, 14.949], [1.96, 2.085, 15.622], [0.613, 9.975, 15.219], [1.182, 7.979, 14.016], [5.778, 2.908, 15.198], [5.358, 0.969, 14.844], [2.007, 0.626, 14.226], [4.978, 6.27, 11.854], [9.207, 1.063, 15.097]]}, "structure_after_r2SCAN": {"cell_angstrom": [10.5, 10.5, 28.0], "elements": "O O O O O Si Si O O O O O O O Si O O Si O O O Si Si Si Si O O Si O O O Si O Si O O O O O O O Si O O O Si O Si O O Si Si O O Si O Si O O Si Si O O O Si O Si O O Si O Si O O O O Hf Hf O Hf Hf O O O O O O O O Hf O O Hf Hf O Hf O Hf Hf O O O Hf O Hf Hf O Hf O Hf O O O O Hf O Hf Hf O Hf O Hf O Hf O O O O O O O O O O O O O O O Hf Hf Hf O O O Sc Sc O Ca O Ca O O O O O Ca O Sc Sc O Ca", "tags": "000100001100000111100001011101001111100100100110101111101101001110011110211212212211111222212122211111211222112122121222111211122212112221212112111111111111111111", "positions_angstrom": [[8.595, 2.858, 5.327], [7.49, 2.323, 7.637], [4.572, 2.184, 7.921], [6.003, 4.427, 10.447], [8.938, 7.068, 8.578], [7.246, 3.088, 6.228], [4.482, 1.883, 6.332], [7.182, 4.684, 6.51], [7.297, 1.123, 13.982], [4.704, 0.027, 9.604], [0.291, 10.341, 7.991], [3.583, 8.041, 5.875], [9.866, 8.601, 6.285], [5.073, 6.066, 6.439], [10.054, 2.414, 5.929], [7.48, 2.734, 11.953], [1.084, 5.706, 9.859], [4.833, 1.615, 9.412], [3.781, 2.249, 10.482], [5.875, 2.416, 5.648], [7.478, 7.368, 6.477], [3.532, 6.531, 6.479], [8.811, 2.454, 8.559], [4.364, 7.814, 12.04], [6.568, 6.095, 7.013], [8.428, 3.626, 9.613], [2.119, 10.096, 10.319], [3.927, 2.351, 12.096], [2.935, 6.519, 7.999], [3.543, 4.941, 9.925], [10.207, 0.818, 5.591], [3.209, 9.513, 6.462], [4.425, 3.902, 12.369], [8.577, 6.407, 12.352], [0.895, 10.061, 12.669], [2.614, 2.162, 12.946], [9.043, 1.156, 9.468], [2.65, 5.409, 5.665], [6.499, 6.269, 8.634], [6.328, 1.964, 9.881], [4.184, 0.282, 6.087], [2.167, 3.931, 6.206], [7.438, 4.799, 16.655], [8.343, 9.506, 8.104], [10.048, 2.59, 7.539], [7.648, 6.89, 9.6], [5.207, 1.401, 12.57], [9.527, 10.202, 9.001], [7.998, 5.99, 10.886], [0.786, 3.398, 5.503], [4.616, 4.93, 11.095], [0.935, 9.419, 11.217], [10.044, 9.451, 10.336], [1.27, 7.832, 11.437], [1.08, 6.204, 11.439], [2.064, 4.099, 7.841], [3.451, 9.508, 9.63], [3.415, 7.93, 13.317], [1.741, 9.798, 5.867], [7.093, 3.27, 10.472], [8.673, 8.107, 7.309], [3.147, 9.31, 8.065], [2.092, 5.455, 12.387], [3.9, 8.235, 10.535], [7.138, 8.892, 11.729], [3.262, 2.797, 5.801], [2.335, 5.307, 8.911], [7.089, 8.287, 10.221], [7.381, 10.485, 11.646], [6.892, 1.297, 12.477], [8.274, 8.023, 12.53], [0.245, 10.005, 6.401], [3.746, 2.945, 22.642], [7.655, 9.991, 18.87], [4.861, 2.928, 19.008], [1.305, 2.944, 22.702], [8.774, 1.238, 18.59], [2.454, 4.694, 22.277], [8.954, 8.193, 20.688], [0.716, 9.72, 17.209], [10.366, 6.443, 21.178], [8.995, 9.948, 22.638], [4.876, 4.706, 17.181], [10.024, 4.715, 17.152], [2.035, 8.084, 16.83], [4.866, 9.951, 19.051], [10.239, 1.166, 17.156], [8.994, 2.948, 22.641], [6.553, 2.946, 22.695], [2.453, 1.193, 22.276], [6.234, 1.196, 20.877], [7.483, 1.182, 16.919], [7.7, 4.695, 22.269], [3.412, 4.674, 18.514], [1.304, 9.942, 22.701], [10.367, 2.945, 21.172], [8.957, 1.202, 20.684], [0.817, 3.001, 17.099], [3.634, 1.205, 18.618], [5.562, 6.687, 15.257], [3.646, 10.349, 14.652], [10.143, 9.884, 19.017], [2.453, 8.192, 22.278], [4.718, 8.324, 17.055], [0.838, 6.42, 17.26], [5.116, 6.446, 21.168], [6.23, 4.696, 20.878], [7.701, 8.194, 22.27], [2.06, 4.731, 16.867], [6.107, 3.025, 17.201], [3.706, 1.196, 20.69], [7.269, 8.177, 17.152], [6.554, 6.446, 22.694], [3.747, 9.948, 22.648], [8.676, 8.136, 18.623], [3.705, 8.2, 20.691], [3.402, 8.19, 18.534], [7.703, 1.196, 22.268], [0.982, 1.194, 20.886], [10.369, 9.943, 21.171], [10.108, 6.441, 19.03], [8.669, 4.701, 18.631], [2.349, 2.769, 18.462], [5.116, 2.945, 21.169], [2.316, 6.432, 18.748], [0.358, 6.164, 15.168], [4.895, 1.187, 17.029], [0.98, 4.696, 20.891], [1.306, 6.443, 22.709], [3.749, 6.446, 22.645], [9.986, 8.107, 17.082], [6.554, 9.946, 22.696], [4.812, 6.547, 18.96], [2.386, 10.128, 18.329], [8.951, 4.701, 20.686], [3.702, 4.699, 20.688], [8.995, 6.445, 22.649], [10.119, 2.954, 19.021], [0.982, 8.19, 20.889], [6.241, 9.936, 17.412], [5.115, 9.946, 21.172], [6.062, 6.49, 17.236], [6.104, 9.782, 15.378], [6.232, 8.196, 20.879], [7.575, 2.997, 18.684], [9.198, 4.973, 15.263], [4.682, 8.484, 14.966], [7.534, 6.353, 18.796], [1.696, 4.121, 14.199], [8.02, 5.551, 13.583], [5.896, 4.871, 14.115], [10.147, 6.099, 12.215], [5.696, 8.683, 12.474], [10.079, 3.273, 14.996], [1.884, 2.126, 15.654], [0.562, 10.032, 15.241], [1.14, 8.031, 14.052], [5.696, 2.972, 15.231], [5.305, 1.03, 14.879], [1.955, 0.679, 14.241], [4.962, 6.303, 11.86], [9.157, 1.125, 15.128]]}, "run_times": ["melt and quench of 2 cells with the learned potential PET-MAD, 64 runs (162 atoms): 2,606 to 8,072 s each on 4 vCPUs (AMD EPYC, Intel Xeon).", "r²SCAN relaxation, 128 runs (162 atoms): 84 to 991 s each on 16 vCPUs (AMD EPYC, Intel Xeon).", "HSE06 single point, 4 runs (162 atoms): 425 to 813 s each on 16 vCPUs (AMD EPYC, Intel Xeon)."]}